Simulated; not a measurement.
{"property": "XPS core-level shifts at a defect", "host": "rutile SnO₂", "formula": "SnO2", "space_group": "P4_2/mnm", "defect": "F on a site of O next to In on a site of Sn", "symbol": "F_O–In_Sn(0)", "charge": 0, "series": ["Core-level shifts of F in rutile SnO₂", "Core-level shifts of In in rutile SnO₂", "Core-level shifts of the host's atoms around a guest on a site of O next to In on a site of Sn in rutile SnO₂"], "method": "Every value is calculated by DFT, and not measured, in the plane-wave PAW program VASP 6.6.1. The cell has 120 sites, on a lattice from r²SCAN in our DFT code, with one mean-value k-point, a cutoff of 410 eV and the PAW files F, In_d, O and Sn_d. The start is the lowest state of this charge in an earlier search of many sites, shapes and spins, in r²SCAN and HSE06. Its relaxation is in the meta-GGA r²SCAN, as a closed shell. That state's bonds, charges and core levels are used to choose at most three atoms, within 5.5 Å of the defect. On that structure, r²SCAN, the screened hybrid HSE06 and the GGA PBEsol give each one's binding energy as the difference of two total energies (ΔSCF), without and with a whole core hole. Its electron leaves the cell, the valence electrons relax, and the atoms and the other core electrons are held. The hole has no spin, and there is no spin–orbit coupling. Such an energy holds a constant of the PAW file, so only its shift is given, from a reference in the same supercell. Our own code aligns each cell with the perfect one by its far atoms' core levels, and takes out the potential of a charged defect's images, as Kumagai and Oba's point charges (Phys. Rev. B 89, 195205) in the crystal's calculated static permittivity. Bader charges are from critic2, with the smooth valence density summed in the whole density's basins, so they can differ from all-electron ones. The warm-ups start from neutral atoms' density, which in a charged cell draws a harmless warning from VASP's mixer (BRMIX).", "definitions": "A positive shift is to a higher binding energy. It's that between two peaks of one sample, with one Fermi level, in the limit of few defects. A defect that moves the Fermi level also moves all the peaks together, which isn't counted. A charged defect's own potential is counted, with no screening by free carriers or by a nearby defect of the other sign. The initial-state part is from the Kohn–Sham core level in the ground state, and the screening part is the rest, which is negative where the electrons screen the hole better than at the reference. The final state is the one that an SCF with a closed shell reached, and there are no satellites, widths or intensities. Few atoms lie beside a dilute defect, so a shift doesn't show that its peak could be seen. A small v is a vacancy.", "lab_check": "This method missed its lab check, whose mark was a mean miss of 25%. On 36 shifts of a host's atom with one or two known bonds changed, r²SCAN's mean miss was 0.63 eV, or 56% of the measured shifts' mean size (59% in HSE06 and 52% in PBEsol). Of the 34 that were measured at 0.3 eV or more, it gave 33 the right sign and 1 almost no shift, but it gave the smaller shift of Si–H in silicon the wrong sign. All are lines of O, C, Si, Ge or As, so no metal's line was checked, and none was measured at a lone defect in a bulk crystal. They are of the same bond at a surface, at an interface or in a film, where its strain, screening and charge differ. Our shift was too large in 13 of the 14 where our defect was charged (mostly O–H), and too small in 15 of the 22 where it was neutral. On 6 shifts between two forms of a guest, mostly in heavily doped or implanted samples, r²SCAN's mean miss was 2.55 eV (89%), with every sign right. Most of that miss is from two shifts in SiO₂ between forms of opposite charge, which it made about 2.5 times too large.", "known_error": "In our tests in r²SCAN, a cell about twice as large moved 35 shifts at 16 charged defects by a mean 0.02 eV (1.5% of their mean size) and at most 0.08, and 12 shifts at 6 neutral ones by a mean 0.04 eV (6%) and at most 0.15, at a deep defect in silicon. A cutoff of 600 eV with harder PAW files for the light elements moved 20 shifts by a mean 0.01 eV (0.7%). Like atoms' core levels in the perfect cells differ by up to 0.04 eV, and mostly by under 0.01, so a shift of under 0.1 eV means little. Searching 61 defects again, with three times the random moves, found a lower state at 7 of their 183 stable charges (4%).", "lines": [{"line": "F 1s", "atom": "F1", "which": "the defect's own F", "neighbours_in_r²SCAN": "2 Sn at 2.15 to 2.16 Å, 1 In at 2.29 Å and 1 O at 2.67 Å", "Bader_charge_in_r²SCAN_e": -0.79, "against": "the line of F_O(+1) in the same crystal", "shift_eV": {"r²SCAN": -0.57, "HSE06": -0.57, "PBEsol": -0.54}, "agreement_between_methods": "The three methods agree on the sign. They span 0.03 eV, or 5% of their mean size.", "parts_in_r²SCAN_eV": {"initial_state": -0.64, "screening": 0.07}, "alignment_and_images_included_in_r²SCAN_eV": -0.33, "reference_sites_in_r²SCAN": [{"neighbours": "3 Sn at 2.20 to 2.21 Å and 1 O at 2.60 Å", "Bader_charge_e": -0.79}]}, {"line": "In 3d", "atom": "In2", "which": "the defect's own In", "neighbours_in_r²SCAN": "5 O at 2.09 to 2.14 Å and 1 F at 2.29 Å", "Bader_charge_in_r²SCAN_e": 2.02, "against": "the line of In_Sn(-1) in the same crystal", "shift_eV": {"r²SCAN": 0.76, "HSE06": 0.77, "PBEsol": 0.71}, "agreement_between_methods": "The three methods agree on the sign. They span 0.06 eV, or 8% of their mean size.", "parts_in_r²SCAN_eV": {"initial_state": 0.74, "screening": 0.02}, "alignment_and_images_included_in_r²SCAN_eV": 0.31, "reference_sites_in_r²SCAN": [{"neighbours": "6 O at 2.12 to 2.15 Å", "Bader_charge_e": 2.01}]}, {"line": "O 1s", "atom": "O7", "which": "the O whose bonds the defect changes most, or one of several such, which is on or near a site of its own, 2.1 Å from the nearest part of the defect", "neighbours_in_r²SCAN": "2 Sn at 2.02 to 2.04 Å and 1 In at 2.14 Å", "Bader_charge_in_r²SCAN_e": -1.28, "against": "the line of O in the perfect crystal", "shift_eV": {"r²SCAN": -0.45, "HSE06": -0.46, "PBEsol": -0.41}, "agreement_between_methods": "The three methods agree on the sign. They span 0.05 eV, or 11% of their mean size.", "parts_in_r²SCAN_eV": {"initial_state": -0.46, "screening": 0.01}, "alignment_and_images_included_in_r²SCAN_eV": -0.02, "reference_sites_in_r²SCAN": [{"neighbours": "3 Sn at 2.06 to 2.07 Å", "Bader_charge_e": -1.29}]}], "structure_in_r²SCAN": {"shape": "One F lies on a 3-fold site of O, with 2 Sn at 2.15 to 2.16 Å, 1 In at 2.29 Å and 1 O at 2.67 Å. One In lies on a 6-fold site of Sn, with 5 O at 2.09 to 2.14 Å and 1 F at 2.29 Å. Those two atoms are 2.29 Å apart.", "largest_force_eV_per_Å": 0.02, "triplet_above_the_closed_shell_at_this_structure_and_k_point_eV": 2.63, "nearest_and_most_shifted_atoms": {"columns": "atom, x, y and z (Å from the defect's middle), Bader charge (e), and initial-state shift (eV; F 1s, In 3d, O 1s and Sn 3d) from its own site in the perfect crystal, or for one of the defect's own atoms from its reference", "rows": ["F1 -0.520 -0.521 -0.880 -0.79 -0.64", "In2 0.520 0.521 0.880 +2.02 +0.74", "O3 1.413 1.415 2.540 -1.29 -0.46", "O4 -1.063 1.903 0.800 -1.27 -0.31", "O5 1.911 -1.055 0.801 -1.28 -0.31", "O6 1.369 1.372 -0.857 -1.27 -0.10", "O7 -0.493 -0.493 2.467 -1.28 -0.46", "Sn8 -2.036 -2.036 -0.786 +2.58 +0.35", "Sn9 0.522 0.522 -2.460 +2.58 +0.27", "O10 -1.016 -2.857 -2.364 -1.28 +0.18", "O11 -2.858 -1.020 -2.364 -1.28 +0.17", "O12 -1.019 1.867 -2.378 -1.29 +0.09", "O13 1.871 -1.015 -2.380 -1.29 +0.09", "O14 -1.002 -2.836 0.787 -1.28 +0.17", "O15 -2.841 -1.005 0.788 -1.28 +0.16", "O16 -0.468 -0.469 -3.973 -1.28 +0.11", "Sn17 0.435 0.438 4.023 +2.58 -0.26"]}, "references": {"F_O(+1)": "One F lies on a 3-fold site of O, with 3 Sn at 2.20 to 2.21 Å and 1 O at 2.60 Å.", "In_Sn(-1)": "One In lies on a 6-fold site of Sn, with 6 O at 2.12 to 2.15 Å."}, "primitive_cell_Å": ["0.0000 0.0000 3.2007", "4.7596 0.0000 0.0000", "0.0000 4.7596 0.0000"], "supercell_matrix": [[-2, 2, -1], [2, -1, -2], [-2, -2, 1]], "nearest_image_Å": 12.4}, "run_times": ["r²SCAN relaxation in VASP, with core levels and a triplet's single point, 3 runs (120 atoms): 381 to 488 s each on 16 vCPUs (AMD EPYC, Intel Xeon).", "r²SCAN relaxation of the perfect cell in VASP, with core levels (120 atoms): 275 s on 16 vCPUs (AMD EPYC).", "r²SCAN single point in VASP, and its Bader charges in critic2, 4 runs (120 atoms): 169 to 263 s each on 16 vCPUs (AMD EPYC, Intel Xeon).", "r²SCAN single points without a core hole and with each, in VASP, from a semilocal warm-up, 4 runs (120 atoms): 308 to 1,357 s each on 16 vCPUs (AMD EPYC, Intel Xeon).", "HSE06 single point without a core hole, in VASP, from a semilocal warm-up, 4 runs (120 atoms): 678 to 1,114 s each on 16 vCPUs (AMD EPYC).", "HSE06 single point with a core hole, in VASP, from a semilocal warm-up, 6 runs (120 atoms): 626 to 974 s each on 16 vCPUs (AMD EPYC, Intel Xeon).", "PBEsol single points without a core hole and with each, in VASP, from a semilocal warm-up, 4 runs (120 atoms): 254 to 511 s each on 16 vCPUs (AMD EPYC).", "PBEsol single point without a core hole, in VASP, from a semilocal warm-up (120 atoms): 95 s on 16 vCPUs (Intel Xeon)."]}